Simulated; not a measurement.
{"formula": "BaIn2As2O7", "space_group": "R32", "property": "Bader charges", "method": {"name": "r²SCAN, with Bader's analysis of the density", "program": "our DFT code", "known_error": "In our tests on over 100 crystals, our DFT code's and VASP's mean charges of an element differed by 0.01 e in the median, and by about 0.3 e at most, in perchlorates, where our DFT code's match a calculation with all the electrons."}, "notes": ["A Bader charge is not an oxidation state: in a salt it's usually smaller, and in an alloy it also counts how the atoms share the space.", "Our own script averages the atoms' charges, and gives any maximum of the density on a bond between two like atoms of a non-metal or metalloid to those atoms.", "The remaining notes are on the crystal's structure and ground state.", "The gap in r²SCAN is typically 20 to 30% too narrow, by our tests."], "values": {"mean_charges_e": {"Ba": 1.71, "In": 1.9, "As": 1.73, "O": -1.28}, "mean_basin_volumes_Å3": {"Ba": 26.9, "In": 15.6, "As": 21.7, "O": 18.5}}, "structure": {"cell": {"a": 5.569, "c": 26.975}, "sites": [["Ba", "3a", 0, 0, 0], ["In", "6c", 0, 0, 0.4275], ["As", "6c", 0, 0, 0.2388], ["O", "3b", 0, 0, 0.5], ["O", "18f", 0.0423, 0.2964, 0.2716]], "relaxed_in": "r²SCAN", "starting_structure": "a calculated one from the Open Quantum Materials Database"}, "ground_state": {"method": "r²SCAN", "program": "our DFT code", "energy_above_hull_meV_per_atom": 138, "magnetic_order": "none"}, "notes_on_the_results": {"notes": ["The basins leave out 4% of the cell, where the density is under 0.001 electrons per bohr³."]}, "run_times": {"this_property": ["Our DFT code, r²SCAN single point with Bader charges (12 atoms, 196 k-points): 11 s on 4 vCPUs (AMD EPYC)."]}}